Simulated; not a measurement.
{"formula": "SbSI", "space_group": "Pnma", "property": "the electronic and static permittivities, Born charges and optical vibrations at Γ", "method": {"name": "the dielectric response, starting from the crystal as relaxed in r²SCAN+D3", "program": "our DFT code", "run_in": "r²SCAN+D3", "as_run": ["Our DFT code calculated the response to a field and the vibrations at Γ by perturbation theory in r²SCAN+D3, for the relaxed crystal."], "by_quantity": ["birefringence: r²SCAN+D3, of the electrons alone, at long wavelengths; in size", "refractive index: r²SCAN+D3, of the electrons alone, at long wavelengths"], "in_general": "Perturbation theory gives the electronic permittivity and, except in most magnets, the Born charges. Where it can't take the ground state's functional, another stands in. Harmonic vibrations give the ions' part. Against measurements, r²SCAN's electronic permittivity was typically 5% off (HSE06's 2%), at worst 31% high or 66% low, and the top frequency 3%. Across 120 crystals, r²SCAN's static permittivity was typically 4% off below 20, and 21% above. Our DFT code gives the electrons' response and force constants. A repeat uses VASP. Our own scripts take slopes where runs give only forces or Berry phases, impose symmetry and sum rules, find the modes, and apply Gonze and Lee's formulas."}, "notes": ["Our DFT code calculated the response to a field and the vibrations at Γ by perturbation theory in r²SCAN+D3, for the relaxed crystal."], "structure": {"cell": {"a": 8.66, "b": 4.085, "c": 10.248}, "sites": [["Sb", "4c", 0.1159, 0.25, 0.1242], ["S", "4c", 0.3462, 0.25, 0.4557], ["I", "4c", 0.0097, 0.25, 0.6736]], "relaxed_in": "r²SCAN+D3", "starting_structure": "a measured one from the Crystallography Open Database"}, "values": {"electronic_permittivity": 8.94, "static_permittivity": 134.1, "refractive_index": 2.99, "birefringence": 0.959, "lowest_optical_vibration_at_Γ_in_cm⁻¹": 24, "highest_vibration_at_Γ_without_the_longitudinal_shift_in_cm⁻¹": 327, "highest_vibration_at_Γ_with_the_longitudinal_shift_in_cm⁻¹": 333}, "notes_on_the_results": {"notes": ["Electronic permittivity ε∞, with the ions held: 6.27 along a, 11.99 along b and 8.56 along c, with a mean of 8.94. Well below the gap and above the vibrations, the mean gives a refractive index of 2.990, and the birefringence is 0.959.", "Born charges in e, as means over directions: Sb +4.25 (principal values +1.92, +3.87 and +6.96), S −2.20 (principal values −3.88, −2.04 and −0.69), I −2.05 (principal values −3.07, −2.46 and −0.61).", "Static permittivity, with the ions free and the cell held: 8.32 along a, 377 along b and 17.1 along c, with a mean of 134. Of the 125 that the ions add to the mean, 119 comes from the vibration at 29 cm⁻¹ (kinetic energy 55% Sb and 44% I). The lowest vibration that adds 0.1 or more is at 28 cm⁻¹ (50% I, 39% Sb and 10% S), and adds 0.21. The polar vibrations' mean frequency, weighted by what each adds and taken over inverse squares, is 29 cm⁻¹.", "Optical vibrations at Γ, without the longitudinal shift, run from 24 to 327 cm⁻¹, and number 33. The lowest one's kinetic energy is 90% Sb, and the highest one's 90% S. With the field that a long polar wave brings, the highest frequency in any direction is 333 cm⁻¹, and that vibration's kinetic energy is 79% S and 21% Sb."]}, "run_times": {"this_calculation": ["Our DFT code, r²SCAN+D3 DFPT Γ-point phonons, permittivity and Born charges with their ground state (12 atoms, 40 k-points, 672-point k-mesh for the field's response in a reduced basis): 8.5 min on 16 vCPUs (AMD EPYC)."]}}